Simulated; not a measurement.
{"material": "amorphous SiO₂/largely crystalline HfO₂ with an oxide layer of 75% P and 25% Al", "family": "dipole layers between amorphous silica and largely crystalline hafnia", "design": {"dopant": "P", "codopant": "Al", "share": 25}, "added_cations_1e14_per_cm2": {"Al": 1.81, "P": 5.44}, "method": "Learned potentials made this structure. NEP89 quenched the two films, and PET-MAD relaxed them, and then, with every mass set to 25 u, melted the middle of the stack at 5000 K, held it at 3200 K for 4.5 ps, cooled it to 1400 K in 9 ps and then to 100 K, and relaxed it. r²SCAN at 500 eV (PAW, Γ point, dipole correction) then relaxed it for up to 12 steps, towards 0.12 eV/Å. Atoms tagged 0 stayed where the potentials put them, and those tagged 2 moved as one body. The undoped stacks' and crystalline oxides' values were calculated beforehand in the DFT code, with the same PAW files. A threshold shift is the vacuum step of a blank, which is the same stack with a layer of HfO₂, less this stack's. In trials with P alone, no chain of bonds joined the silica to the hafnia in 3 of 16 cells. The shift of such a cell is that of two separate faces with the oxide between them, and not of a bonded gate stack.", "check_against_measurements": "This method missed its check: for six elements, differences between mean shifts were 0.32 V off, where 0.25 was allowed and predicting no change gives 0.44. That supports a large change's direction, and not its size. The other quantities are unchecked. Measured with Al alone, in other stacks: +40 mV for each 10¹⁴/cm² (Suarez-Segovia et al., IEEE Electron Device Letters), and +0.12 V for 0.56 nm of its oxide (Zheng et al., IEEE Transactions on Electron Devices, 2022). No measured shift was compared for P.", "limits": "There is no silicon channel, gate metal or fixed charge, and the layer was put at the interface by hand. The potentials have no explicit long-range electrostatics. PET-MAD's energies favour large dipoles more than r²SCAN's do, so it probably exaggerates differences between layers. The slab's free faces can set its gap. The melt's height is fixed by an assumed volume for each oxide, which the added thickness mostly repeats.", "note": "This is one small glass. Its step scatters from glass to glass by 0.6 to 1.2 V, depending on the layer, so only the mean of many is a prediction. A state's shares are as the DFT code divides it among the atoms, and another division would give other shares.", "zero_of_the_shifts": "The blank only adds HfO₂ to HfO₂, which should shift nothing, yet its vacuum step lies 0.26 ± 0.05 V from that of the stack with no layer, for an unknown cause. So the zero of these shifts is unsure by about that much, and those from the blank were mostly more negative than the measured ones.", "threshold_shift_of_all_cells_V": {"mean": -0.291, "standard_error": 0.093, "cells": 126, "mean_from_the_stack_with_no_layer": -0.027}, "r2SCAN": {"vacuum_step_hafnia_less_silica_eV": -0.455, "slab_gap_eV": 4.109, "highest_filled_state_shares": {"O": 0.95, "Si": 0.0, "Hf": 0.01, "P": 0.03, "Al": 0.0}, "lowest_empty_state_shares": {"O": 0.4, "Si": 0.0, "Hf": 0.6, "P": 0.0, "Al": 0.0}, "threshold_shift_V": -0.313, "largest_force_left_eV_per_angstrom": 0.105, "dopants": {"Al": {"effective_coordination_number": 3.97, "oxygen_bond_angstrom": 1.771, "share_of_its_oxygens_on_Si": 0.0, "share_of_its_oxygens_on_Hf": 0.38}, "P": {"effective_coordination_number": 3.91, "oxygen_bond_angstrom": 1.538, "share_of_its_oxygens_on_Si": 0.09, "share_of_its_oxygens_on_Hf": 0.61}}, "Si_O_Si_bridges": 47, "oxygens_on_one_Si": 2, "O_O_bonds": 0}, "structure_from_the_learned_potentials": {"cell_angstrom": [10.5, 10.5, 30.0], "elements": "O Si Si O O Si Si O O Si O O O O O O Si Si O O O O O Si O O O O O Si O O Si Si Si O O O O O Si O Si O O Si O Si O O O O O O Si Si Si O Si O Si O O O O O Si Si Si O O O O O Hf O O O O O Hf O Hf O Hf O O O O Hf O O O O O Hf O Hf Hf O Hf O O Hf Hf O O O O Hf O O Hf O O Hf Hf O Hf Hf O Hf Hf O O O Hf O O O O Hf O Hf O O Hf Hf O O O O O O P O O O P O O O O P P O O O O O O Al O O Al O P P O O", "tags": "10001001011011011111001100001111101001110010110010011001110010110010011122221221212122121122222112222121121211221221121211111121211221122211111111111111111111111111111111", "positions_angstrom": [[2.909, 2.003, 10.479], [0.858, 0.258, 6.588], [0.683, 7.931, 6.24], [0.767, 7.976, 7.87], [7.048, 3.47, 12.824], [5.648, 7.048, 6.494], [1.409, 3.101, 6.653], [3.584, 5.978, 13.173], [6.904, 7.275, 5.442], [2.985, 1.751, 12.095], [0.167, 9.754, 12.02], [8.52, 2.298, 8.115], [4.428, 2.307, 12.668], [6.576, 0.931, 12.633], [2.857, 6.079, 7.959], [2.667, 0.159, 12.298], [2.237, 6.442, 12.334], [5.959, 2.293, 13.167], [5.409, 9.453, 11.494], [1.924, 9.047, 10.216], [10.346, 3.455, 6.394], [1.143, 9.414, 5.706], [1.876, 2.686, 12.826], [9.473, 9.222, 11.062], [4.306, 6.373, 5.838], [8.108, 4.556, 6.894], [7.948, 8.412, 7.526], [8.141, 2.042, 5.642], [1.276, 1.135, 15.638], [7.578, 2.506, 9.446], [8.468, 5.256, 11.68], [2.328, 6.329, 10.72], [5.639, 8.118, 10.543], [8.178, 8.204, 5.906], [6.632, 0.102, 11.242], [1.36, 10.481, 8.11], [1.685, 6.778, 5.712], [3.504, 4.381, 9.651], [6.443, 9.109, 9.496], [9.312, 7.613, 11.18], [8.206, 0.493, 6.196], [6.148, 6.028, 7.642], [8.461, 3.698, 12.013], [6.993, 0.261, 7.29], [1.136, 5.342, 12.79], [1.746, 9.399, 11.822], [1.627, 2.932, 8.24], [8.802, 3.104, 6.719], [9.919, 9.504, 9.537], [5.395, 8.51, 7.224], [6.852, 3.969, 9.145], [8.548, 2.755, 10.715], [4.519, 7.157, 9.846], [9.749, 0.4, 6.71], [2.838, 5.842, 6.365], [2.268, 3.284, 9.703], [8.198, 6.527, 10.764], [6.725, 7.1, 11.143], [6.639, 9.308, 7.959], [1.596, 1.596, 6.02], [0.847, 3.815, 12.285], [2.412, 4.269, 6.08], [2.019, 8.014, 12.629], [6.635, 1.249, 9.995], [9.667, 7.594, 5.716], [8.064, 9.692, 5.201], [3.356, 6.013, 9.512], [0.899, 9.18, 8.961], [7.376, 5.182, 8.211], [8.292, 6.104, 9.191], [9.848, 3.426, 12.803], [1.029, 3.796, 10.65], [4.497, 6.525, 22.988], [4.167, 8.274, 24.799], [3.019, 10.025, 24.373], [6.976, 4.775, 24.752], [7.426, 0.365, 20.025], [9.42, 8.278, 24.796], [7.019, 10.028, 22.793], [7.639, 6.373, 16.267], [0.355, 1.275, 23.266], [10.282, 4.997, 21.185], [5.612, 4.774, 23.274], [7.477, 3.107, 19.008], [3.022, 3.024, 24.37], [1.724, 4.78, 24.749], [7.837, 0.72, 15.392], [7.025, 6.519, 22.791], [2.094, 9.684, 19.561], [6.892, 4.58, 15.802], [4.495, 3.025, 22.98], [4.493, 10.027, 22.988], [9.746, 6.528, 22.983], [1.722, 1.275, 24.739], [9.42, 4.78, 24.799], [3.742, 10.112, 20.663], [4.258, 6.051, 18.917], [8.275, 6.525, 24.376], [5.61, 1.277, 23.278], [9.418, 1.271, 24.794], [8.273, 3.026, 24.381], [2.491, 1.418, 20.522], [1.769, 3.029, 22.786], [3.588, 2.983, 20.976], [5.862, 4.731, 19.2], [7.025, 3.025, 22.795], [3.048, 8.136, 17.488], [9.745, 3.029, 22.991], [4.751, 2.985, 19.328], [8.846, 6.417, 20.859], [9.739, 10.025, 22.978], [6.978, 8.274, 24.745], [0.78, 5.195, 19.412], [1.769, 10.022, 22.786], [1.774, 6.524, 22.786], [1.064, 8.178, 18.624], [5.979, 1.308, 19.201], [4.164, 1.279, 24.799], [3.588, 6.442, 20.856], [3.022, 6.524, 24.374], [2.44, 4.526, 20.403], [4.05, 9.207, 16.131], [0.842, 0.823, 19.322], [4.975, 4.808, 21.18], [1.742, 2.045, 17.933], [10.138, 9.614, 19.387], [0.36, 4.779, 23.272], [10.383, 1.125, 21.094], [1.726, 8.277, 24.743], [10.013, 6.851, 19.276], [1.885, 7.109, 20.16], [8.273, 10.024, 24.375], [6.976, 1.279, 24.754], [8.96, 10.15, 20.883], [4.782, 10.27, 19.053], [4.166, 4.771, 24.794], [0.359, 8.278, 23.268], [5.608, 8.276, 23.274], [9.833, 4.056, 18.614], [5.026, 1.27, 21.198], [7.275, 5.889, 19.852], [5.722, 4.577, 17.213], [3.093, 2.923, 15.95], [0.75, 9.686, 17.131], [2.488, 1.767, 16.606], [6.214, 1.45, 17.152], [3.368, 0.515, 16.827], [5.633, 5.567, 14.468], [6.383, 1.068, 15.714], [1.543, 6.116, 17.782], [8.304, 8.746, 16.975], [5.836, 8.106, 16.747], [8.981, 8.266, 21.446], [4.314, 6.354, 14.527], [8.801, 3.016, 18.152], [5.43, 0.021, 15.214], [7.514, 8.42, 14.78], [4.444, 8.24, 21.164], [3.533, 5.898, 15.763], [10.25, 9.821, 14.869], [9.46, 1.654, 18.28], [3.249, 6.378, 17.445], [8.099, 9.949, 11.387], [4.423, 7.87, 14.538], [8.625, 9.668, 15.446], [6.1, 2.414, 14.845], [1.024, 10.082, 15.68], [7.25, 7.871, 16.223], [8.355, 3.44, 16.709], [2.222, 9.361, 15.09]]}, "structure_after_r2SCAN": {"cell_angstrom": [10.5, 10.5, 30.0], "elements": "O Si Si O O Si Si O O Si O O O O O O Si Si O O O O O Si O O O O O Si O O Si Si Si O O O O O Si O Si O O Si O Si O O O O O O Si Si Si O Si O Si O O O O O Si Si Si O O O O O Hf O O O O O Hf O Hf O Hf O O O O Hf O O O O O Hf O Hf Hf O Hf O O Hf Hf O O O O Hf O O Hf O O Hf Hf O Hf Hf O Hf Hf O O O Hf O O O O Hf O Hf O O Hf Hf O O O O O O P O O O P O O O O P P O O O O O O Al O O Al O P P O O", "tags": "10001001011011011111001100001111101001110010110010011001110010110010011122221221212122121122222112222121121211221221121211111121211221122211111111111111111111111111111111", "positions_angstrom": [[2.827, 1.996, 10.487], [0.858, 0.258, 6.588], [0.683, 7.931, 6.24], [0.767, 7.976, 7.87], [6.964, 3.453, 12.881], [5.648, 7.048, 6.494], [1.409, 3.101, 6.653], [3.417, 5.921, 13.08], [6.904, 7.275, 5.442], [2.896, 1.763, 12.105], [0.102, 9.791, 11.987], [8.52, 2.298, 8.115], [4.341, 2.315, 12.647], [6.498, 0.939, 12.567], [2.857, 6.079, 7.959], [2.589, 0.174, 12.327], [2.084, 6.449, 12.277], [5.862, 2.263, 13.156], [5.351, 9.453, 11.458], [1.91, 9.082, 10.224], [10.346, 3.455, 6.394], [1.143, 9.414, 5.706], [1.797, 2.72, 12.819], [9.424, 9.223, 11.036], [4.306, 6.373, 5.838], [8.108, 4.556, 6.894], [7.948, 8.412, 7.526], [8.141, 2.042, 5.642], [1.044, 1.0, 15.576], [7.55, 2.496, 9.438], [8.376, 5.236, 11.688], [2.184, 6.361, 10.658], [5.585, 8.109, 10.534], [8.178, 8.204, 5.906], [6.577, 0.097, 11.193], [1.36, 10.481, 8.11], [1.685, 6.778, 5.712], [3.426, 4.393, 9.706], [6.413, 9.082, 9.484], [9.255, 7.616, 11.192], [8.206, 0.493, 6.196], [6.148, 6.028, 7.642], [8.367, 3.681, 12.044], [6.993, 0.261, 7.29], [0.959, 5.371, 12.725], [1.677, 9.419, 11.826], [1.627, 2.932, 8.24], [8.802, 3.104, 6.719], [9.902, 9.477, 9.514], [5.395, 8.51, 7.224], [6.852, 3.969, 9.145], [8.459, 2.729, 10.75], [4.446, 7.152, 9.871], [9.749, 0.4, 6.71], [2.838, 5.842, 6.365], [2.199, 3.286, 9.725], [8.151, 6.52, 10.775], [6.67, 7.086, 11.12], [6.639, 9.308, 7.959], [1.596, 1.596, 6.02], [0.741, 3.819, 12.272], [2.412, 4.269, 6.08], [1.904, 8.015, 12.604], [6.587, 1.234, 9.934], [9.667, 7.594, 5.716], [8.064, 9.692, 5.201], [3.283, 6.019, 9.529], [0.899, 9.18, 8.961], [7.376, 5.182, 8.211], [8.28, 6.103, 9.199], [9.76, 3.403, 12.813], [0.927, 3.778, 10.634], [3.95, 6.278, 22.913], [3.62, 8.027, 24.724], [2.471, 9.778, 24.298], [6.429, 4.528, 24.677], [7.043, 0.102, 19.944], [8.873, 8.03, 24.721], [6.471, 9.781, 22.718], [7.423, 6.22, 16.195], [-0.192, 1.028, 23.191], [9.872, 4.769, 21.074], [5.064, 4.527, 23.199], [7.137, 2.891, 18.937], [2.474, 2.777, 24.295], [1.176, 4.533, 24.674], [7.613, 0.538, 15.322], [6.477, 6.272, 22.716], [1.723, 9.449, 19.47], [6.656, 4.439, 15.738], [3.947, 2.778, 22.904], [3.946, 9.78, 22.913], [9.199, 6.281, 22.908], [1.175, 1.028, 24.664], [8.872, 4.533, 24.724], [3.372, 9.866, 20.545], [3.886, 5.804, 18.817], [7.727, 6.278, 24.301], [5.062, 1.03, 23.202], [8.87, 1.024, 24.719], [7.726, 2.779, 24.306], [2.101, 1.17, 20.45], [1.222, 2.782, 22.711], [3.208, 2.742, 20.855], [5.503, 4.502, 19.116], [6.478, 2.778, 22.719], [2.77, 7.931, 17.397], [9.198, 2.782, 22.915], [4.394, 2.749, 19.224], [8.474, 6.187, 20.752], [9.192, 9.778, 22.903], [6.431, 8.028, 24.669], [0.421, 4.984, 19.314], [1.222, 9.775, 22.71], [1.226, 6.277, 22.711], [0.68, 7.961, 18.527], [5.621, 1.067, 19.119], [3.616, 1.032, 24.723], [3.203, 6.196, 20.748], [2.474, 6.277, 24.299], [2.056, 4.292, 20.319], [3.832, 9.075, 16.171], [0.475, 0.605, 19.232], [4.566, 4.561, 21.092], [1.424, 1.867, 17.893], [9.77, 9.397, 19.264], [-0.187, 4.532, 23.196], [9.967, 0.882, 20.994], [1.179, 8.03, 24.668], [9.64, 6.619, 19.166], [1.512, 6.871, 20.043], [7.726, 9.777, 24.3], [6.428, 1.032, 24.678], [8.598, 9.9, 20.773], [4.432, 10.015, 18.936], [3.619, 4.524, 24.718], [-0.188, 8.031, 23.193], [5.06, 8.029, 23.199], [9.499, 3.817, 18.54], [4.622, 1.023, 21.095], [6.872, 5.705, 19.768], [5.469, 4.427, 17.126], [2.805, 2.822, 15.967], [0.496, 9.551, 17.064], [2.212, 1.636, 16.582], [5.982, 1.209, 17.094], [3.124, 0.407, 16.796], [5.387, 5.425, 14.42], [6.161, 0.887, 15.644], [1.185, 5.92, 17.669], [8.156, 8.564, 16.884], [5.671, 8.008, 16.719], [8.78, 8.02, 21.334], [4.08, 6.225, 14.488], [8.457, 2.79, 18.08], [5.177, -0.106, 15.102], [7.305, 8.264, 14.707], [4.058, 7.997, 21.07], [3.235, 5.72, 15.656], [10.052, 9.672, 14.782], [9.108, 1.423, 18.196], [2.894, 6.172, 17.34], [8.049, 9.96, 11.337], [4.203, 7.733, 14.57], [8.43, 9.501, 15.366], [5.931, 2.285, 14.827], [0.808, 9.944, 15.619], [7.059, 7.722, 16.157], [8.044, 3.223, 16.637], [2.026, 9.24, 15.059]]}, "run_times": ["melt and quench of 2 cells with the learned potential PET-MAD, 64 runs (170 atoms): 2,314 to 6,516 s each on 4 vCPUs (AMD EPYC, Intel Xeon).", "r²SCAN relaxation, 128 runs (170 atoms): 113 to 1,440 s each on 16 vCPUs (AMD EPYC, Intel Xeon).", "HSE06 single point, 3 runs (170 atoms): 576 to 967 s each on 16 vCPUs (AMD EPYC, Intel Xeon)."]}